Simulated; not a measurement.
{"formula": "C16H8F4N2", "space_group": "C2/c", "property": "Bader charges", "method": {"name": "r²SCAN+rVV10, with Bader's analysis of the density", "program": "our DFT code", "known_error": "In our tests on over 100 crystals, our DFT code's and VASP's mean charges of an element differed by 0.01 e in the median, and by about 0.3 e at most, in perchlorates, where our DFT code's match a calculation with all the electrons."}, "notes": ["Sites are numbered by element in the order of the structure's list, and are given only where an element's atoms differ by 0.05 e or more.", "A Bader charge is not an oxidation state: in a salt it's usually smaller, and in an alloy it also counts how the atoms share the space.", "Our own script averages the atoms' charges, and gives any maximum of the density on a bond between two like atoms of a non-metal or metalloid to those atoms.", "The remaining notes are on the crystal's structure and ground state.", "In a crystal of molecules, the gap in r²SCAN+rVV10 was typically 35 to 45% narrower than by G₀W₀ in our tests."], "structure": {"cell": {"a": 16.262, "b": 5.816, "c": 12.192, "beta": 98.57}, "sites": [["C", "8f", 0.001, 0.1832, 0.0703], ["C", "8f", 0.0523, 0.1812, 0.5293], ["C", "8f", 0.055, 0.0017, 0.1035], ["C", "8f", 0.1094, 0.001, 0.7115], ["C", "8f", 0.113, 0.1945, 0.7799], ["C", "8f", 0.1578, 0.1889, 0.2498], ["C", "8f", 0.163, 0.1888, 0.8825], ["C", "8f", 0.2054, 0.1783, 0.3542], ["H", "8f", 0.0765, 0.3462, 0.7545], ["H", "8f", 0.1589, 0.3416, 0.1992], ["H", "8f", 0.1674, 0.337, 0.9372], ["H", "8f", 0.2424, 0.3248, 0.3874], ["N", "8f", 0.2084, 0.0058, 0.9204], ["F", "8f", 0.0038, 0.3627, 0.3622], ["F", "8f", 0.1049, 0.3577, 0.5508]], "relaxed_in": "r²SCAN+rVV10", "starting_structure": "a measured one from the Crystallography Open Database"}, "values": {"mean_charges_e": {"C": 0.29, "H": 0.09, "N": -1.28, "F": -0.68}, "charges_of_unlike_sites_e": {"C1": 0.58, "C2": 0.59, "C3": 0.08, "C4": -0.01, "C5": -0.04, "C6": -0.03, "C7": 0.55, "C8": 0.55}, "mean_basin_volumes_Å3": {"C": 9.5, "H": 5.8, "N": 15.7, "F": 13.7}}, "ground_state": {"method": "r²SCAN+rVV10", "program": "our DFT code", "energy_above_hull_meV_per_atom": 355, "magnetic_order": "none"}, "notes_on_the_results": {"notes": ["The remaining notes are on the crystal's structure and ground state.", "Its volume ends 8% smaller than in the measured structure from which it began. The calculation leaves out thermal and zero-point expansion."]}, "run_times": {"this_property": ["Our DFT code, r²SCAN+rVV10 single point with Bader charges (60 atoms, 80 k-points): 36 s on 16 vCPUs (Intel Xeon)."]}}